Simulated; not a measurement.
{"formula": "Ca4Ag3Au", "space_group": "P4/mmm", "property": "Bader charges", "method": {"name": "r²SCAN, with Bader's analysis of the density", "program": "our DFT code", "known_error": "In our tests on over 100 crystals, our DFT code's and VASP's mean charges of an element differed by 0.01 e in the median, and by about 0.3 e at most, in perchlorates, where our DFT code's match a calculation with all the electrons."}, "notes": ["Sites are numbered by element in the order of the structure's list, and are given only where an element's atoms differ by 0.05 e or more.", "A Bader charge is not an oxidation state: in a salt it's usually smaller, and in an alloy it also counts how the atoms share the space.", "Our own script averages the atoms' charges, and gives any maximum of the density on a bond between two like atoms of a non-metal or metalloid to those atoms.", "Electrons between the atoms, as in an electride, count as an atom's unless the density has a maximum there.", "The values leave out spin–orbit coupling."], "caution": "The crystal's structure or ground state is in some doubt; see the notes after the results.", "structure": {"cell": {"a": 3.674, "c": 14.585}, "sites": [["Ca", "2g", 0, 0, 0.1264], ["Ca", "2g", 0, 0, 0.3807], ["Ag", "1c", 0.5, 0.5, 0], ["Ag", "2h", 0.5, 0.5, 0.2515], ["Au", "1d", 0.5, 0.5, 0.5]], "relaxed_in": "r²SCAN", "starting_structure": "a calculated one from the Alexandria database"}, "values": {"mean_charges_e": {"Ca": 1.35, "Ag": -1.29, "Au": -1.52}, "charges_of_unlike_sites_e": {"Ag1": -1.33, "Ag2": -1.27}, "mean_basin_volumes_Å3": {"Ca": 14.8, "Ag": 34.4, "Au": 34.8}}, "ground_state": {"method": "r²SCAN", "program": "our DFT code", "energy_above_hull_meV_per_atom": 32, "magnetic_order": "none"}, "notes_on_the_results": {"notes": ["The remaining notes are on the crystal's structure and ground state.", "Another structure of this formula, one from OQMD in space group Pmm2, lies 30 meV per atom below the crystal."]}, "run_times": {"this_property": ["Our DFT code, r²SCAN single point with Bader charges (8 atoms, 484 k-points): 32 s on 4 vCPUs (Intel Xeon)."]}}